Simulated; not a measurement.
{"formula": "Ir2ZnGe", "space_group": "P4/mmm", "property": "optical response and colour of a metal", "method": {"name": "r²SCAN", "program": "dft", "known_error": "In our tests on 21 metals, its reflectance near 633 nm missed the measured one by 4 percentage points in the median, but by 19 to 28 in copper, TiN and AuAl₂, and in an earlier test by 38 in VN."}, "notes": ["The spectrum is that of independent particles, without local fields or spin–orbit coupling. The free electrons' damping isn't calculated, but taken as 0.1 eV. The transitions between bands are smeared by 0.1 eV, and their lifetimes, which would smooth peaks and dips, are left out.", "A reflectance is a flat surface's at normal incidence, and the colour is that of its mirror reflection in daylight. They and ε are means over polarisations. The film is free-standing and has that mean ε, and the sunlight is AM1.5G. The sphere is far smaller than the wavelength, and a value for a range is a mean over photon energy. The dip is the lowest clear local minimum from 390 to 750 nm, and its place is only rough.", "The lowest plasmon is taken as the first energy at which ε₁ rises through zero with an ε₂ under 2, or under 5 if that zero is sharp. The strongest peak of energy loss can lie far higher. Over 8 eV ε₁ often grazes zero, so the plasmon can be many eV wide, and another zero could have counted. Its energy hasn't been tested against measurement."], "structure": {"cell": {"a": 3.021, "c": 6.068}, "sites": [["Ir", "2g", 0, 0, 0.2571], ["Zn", "1c", 0.5, 0.5, 0], ["Ge", "1d", 0.5, 0.5, 0.5]], "relaxed_in": "r²SCAN", "starting_structure": "a calculated one from the Alexandria database"}, "values": {"unscreened_plasma_energy_of_free_electrons_eV": 4.94, "least_unscreened_plasma_energy_over_polarisations_eV": 4.49, "polarisation_of_plasmon_and_onset": "across c", "lowest_plasmon_eV": 19.99, "interband_onset_eV": null, "reflectance_percent": {"450 nm": 48, "550 nm": 48, "633 nm": 50, "650 nm": 50}, "permittivity_at_633_nm": {"ε1": 2.9, "ε2": 18}, "dip_in_reflectance": {"wavelength_nm": 390, "reflectance_percent": 41}, "interband_ε2": {"0.5 eV": 32, "0.75 eV": 26, "1 eV": 28, "1.25 eV": 26, "1.5 eV": 22, "2 eV": 18, "3 eV": 13, "5 eV": 9.1}, "colour_CIELAB": {"L*": 75, "a*": 1, "b*": 0, "C*": 1}, "sunlight_absorbed_by_an_opaque_piece_percent": 45, "daylight_through_a_10_nm_film_percent": 26, "width_of_hyperbolic_range_eV": 0.0, "absorption_of_a_small_sphere_in_water_um2_per_um3": {"400 to 700 nm": 14, "700 to 1350 nm": 5.8}, "mean_interband_ε2_from_800_to_2500_nm": 26}, "ground_state": {"method": "r²SCAN", "program": "dft", "energy_above_hull_meV_per_atom": 114, "magnetic_order": "none"}, "notes_on_the_results": {"notes": ["The free electrons' plasma energy is 4.94 eV (5.2 across c and 4.5 along c). The plasmon is given for light polarised across c, where the crystal conducts best. That polarisation's ε₁ first rises through zero at 1.69 eV, but with an ε₂ of 21 that is too damped to count as a plasmon. The lowest zero that is sharp, or has little loss, is the plasmon at 19.99 eV.", "Up to 8 eV, the mean ε₂ of the transitions between bands has a local peak of 11 at 7.4 eV. For light polarised across c, the ε₂ of the transitions between bands is already over 1 at 0.3 eV, the lowest energy that is looked at, so no onset is given. A clear window, in which it stays under 1 just above the plasmon, is looked for only where the plasmon lies under 5 eV.", "At 633 nm, depending on the polarisation, it reflects 51% across c and 48% along c, a contrast of 3 points.", "The absorption of a small sphere of it in water has no strong, clear peak between 0.5 and 5 eV, but rises to 49 μm² per μm³ by 5 eV. The sphere's plasmon needs ε₁ near −3.5 and a small ε₂.", "From 0.97 eV to 1.69 eV, ε₁ is negative for one polarisation and positive for another, and that is the widest of several such stretches. But to count as hyperbolic it has to be larger in size than ε₂ in both, and no such range is 0.05 eV wide. Within that stretch it comes nearest at 1.34 eV, where ε is −2.6 + 26i across c and 2.5 + 24i along c.", "The remaining notes are on the crystal's structure and ground state.", "Another structure of this formula, one built by analogy with a form of Rh₂ZnGe, in space group Fm-3m, lies 19 meV per atom below the crystal."]}, "run_times": {"this_property": ["r²SCAN single point with independent-particle optics (4 atoms, 980 k-points, 245-point k-mesh for the optics, 59 bands, k·p interpolation between the k-points): 50 s on 4 vCPUs (Intel Xeon)."]}}